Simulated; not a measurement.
{"formula": "La4Ti3O8S4", "space_group": "C2", "property": "electric field gradients and quadrupole couplings", "method": {"name": "r²SCAN", "program": "dft", "known_error": "In our tests on 74 crystals, 83 quadrupole couplings of various elements lay typically 10% from the measured ones, and within 25% four times in five, though small ones can be far off."}, "notes": ["The gradients are for atoms at rest. Vzz is the tensor's principal value of largest size. A coupling is the size of eQVzz/h, for the isotope's tabulated quadrupole moment Q (Stone, IAEA, INDC(NDS)-0833, 2021). A site's number counts its element's sites in the structure's order.", "The remaining notes are on the crystal's structure and ground state.", "The gap in r²SCAN is typically 20 to 30% too narrow, by our tests."], "caution": "Some of these results are doubtful; see the notes after them.", "structure": {"cell": {"a": 18.589, "b": 3.938, "c": 17.874, "beta": 110.3}, "sites": [["La", "4c", 0.0503, 0.0049, 0.1843], ["La", "4c", 0.1341, 0.991, 0.4388], ["La", "4c", 0.1876, 0, 0.6771], ["La", "4c", 0.2031, 0.4877, 0.0707], ["Ti", "2a", 0, 0.5832, 0], ["Ti", "2b", 0, 0.3107, 0.5], ["Ti", "4c", 0.0099, 0.5327, 0.6884], ["Ti", "4c", 0.1493, 0.4608, 0.8277], ["O", "4c", 0.0054, 0.988, 0.3106], ["O", "4c", 0.0407, 0.4856, 0.4244], ["O", "4c", 0.0433, 0.4871, 0.8064], ["O", "4c", 0.0651, 0.4962, 0.103], ["O", "4c", 0.075, 0.0282, 0.5507], ["O", "4c", 0.1141, 0.5008, 0.7036], ["O", "4c", 0.1644, 0.0006, 0.8212], ["O", "4c", 0.2154, 0.4905, 0.9343], ["S", "4c", 0.0798, 0.9839, 0.9714], ["S", "4c", 0.1312, 0.4943, 0.3101], ["S", "4c", 0.2123, 0.503, 0.5647], ["S", "4c", 0.2166, 0.9957, 0.1989]], "relaxed_in": "r²SCAN", "starting_structure": "a calculated one from the Materials Project"}, "values": {"sites": {"La1": {"Vzz_1e21_V_per_m2": 7.8, "asymmetry": 0.84, "Vzz_axis": "at 80° to its shortest bond (to O)", "isotope": "139La", "quadrupole_coupling_size_MHz": 38.9, "highest_NQR_line_MHz": 7.71}, "La2": {"Vzz_1e21_V_per_m2": 3.6, "asymmetry": 0.82, "Vzz_axis": "at 58° to its shortest bond (to O)", "isotope": "139La", "quadrupole_coupling_size_MHz": 17.9, "highest_NQR_line_MHz": 3.56}, "La3": {"Vzz_1e21_V_per_m2": 7.54, "asymmetry": 0.25, "Vzz_axis": "along a", "isotope": "139La", "quadrupole_coupling_size_MHz": 37.6, "highest_NQR_line_MHz": 8.0}, "La4": {"Vzz_1e21_V_per_m2": -2.6, "asymmetry": 0.93, "Vzz_axis": "at 78° to its shortest bond (to O)", "isotope": "139La", "quadrupole_coupling_size_MHz": 13.0, "highest_NQR_line_MHz": 2.52}, "Ti1": {"Vzz_1e21_V_per_m2": -16.7, "asymmetry": 0.03, "isotope": "49Ti", "quadrupole_coupling_size_MHz": 99.9, "highest_NQR_line_MHz": 21.4}, "Ti2": {"Vzz_1e21_V_per_m2": -5.95, "asymmetry": 0.45, "isotope": "49Ti", "quadrupole_coupling_size_MHz": 35.5, "highest_NQR_line_MHz": 7.45}, "Ti3": {"Vzz_1e21_V_per_m2": 4.33, "asymmetry": 0.51, "isotope": "49Ti", "quadrupole_coupling_size_MHz": 25.9, "highest_NQR_line_MHz": 5.39}, "Ti4": {"Vzz_1e21_V_per_m2": 6.54, "asymmetry": 0.71, "isotope": "49Ti", "quadrupole_coupling_size_MHz": 39.1, "highest_NQR_line_MHz": 7.92}, "O1": {"Vzz_1e21_V_per_m2": 1.43, "asymmetry": 0.76, "isotope": "17O", "quadrupole_coupling_size_MHz": 0.887, "highest_NQR_line_MHz": 0.244}, "O2": {"Vzz_1e21_V_per_m2": 1.43, "asymmetry": 0.64, "isotope": "17O", "quadrupole_coupling_size_MHz": 0.886, "highest_NQR_line_MHz": 0.249}, "O3": {"Vzz_1e21_V_per_m2": 1.68, "asymmetry": 0.87, "isotope": "17O", "quadrupole_coupling_size_MHz": 1.04, "highest_NQR_line_MHz": 0.281}, "O4": {"Vzz_1e21_V_per_m2": -2.18, "asymmetry": 0.73, "isotope": "17O", "quadrupole_coupling_size_MHz": 1.35, "highest_NQR_line_MHz": 0.373}, "O5": {"Vzz_1e21_V_per_m2": -2.05, "asymmetry": 0.35, "isotope": "17O", "quadrupole_coupling_size_MHz": 1.27, "highest_NQR_line_MHz": 0.372}, "O6": {"Vzz_1e21_V_per_m2": -1.7, "asymmetry": 0.7, "isotope": "17O", "quadrupole_coupling_size_MHz": 1.05, "highest_NQR_line_MHz": 0.293}, "O7": {"Vzz_1e21_V_per_m2": 2.16, "asymmetry": 0.3, "isotope": "17O", "quadrupole_coupling_size_MHz": 1.34, "highest_NQR_line_MHz": 0.394}, "O8": {"Vzz_1e21_V_per_m2": 1.18, "asymmetry": 0.84, "isotope": "17O", "quadrupole_coupling_size_MHz": 0.73, "highest_NQR_line_MHz": 0.198}, "S1": {"Vzz_1e21_V_per_m2": -4.11, "asymmetry": 0.52, "isotope": "33S", "quadrupole_coupling_size_MHz": 6.89, "highest_NQR_line_MHz": 3.59}, "S2": {"Vzz_1e21_V_per_m2": 2.72, "asymmetry": 0.72, "isotope": "33S", "quadrupole_coupling_size_MHz": 4.57, "highest_NQR_line_MHz": 2.47}, "S3": {"Vzz_1e21_V_per_m2": -2.58, "asymmetry": 0.48, "isotope": "33S", "quadrupole_coupling_size_MHz": 4.32, "highest_NQR_line_MHz": 2.24}, "S4": {"Vzz_1e21_V_per_m2": 2.38, "asymmetry": 0.79, "isotope": "33S", "quadrupole_coupling_size_MHz": 3.99, "highest_NQR_line_MHz": 2.19}}}, "ground_state": {"method": "r²SCAN", "program": "dft", "energy_above_hull_meV_per_atom": 0, "magnetic_order": "none"}, "notes_on_the_results": {"notes": ["Where the asymmetry is near 1, Vzz's sign and axis say little."]}, "run_times": {"this_property": ["r²SCAN single point with electric field gradients (38 atoms, 80 k-points): 40 s on 16 vCPUs (AMD EPYC)."]}}